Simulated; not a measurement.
{"formula": "BaLaInO4", "space_group": "Pca2_1", "property": "spin–orbit splittings at the band edges", "method": {"name": "r²SCAN with spin–orbit coupling", "program": "dft", "known_error": "In our tests on 11 semiconductors with no atom heavier than tellurium, r²SCAN's split-off energies were typically 5% under the measured ones (in Carrier and Wei, arXiv:cond-mat/0403409), while its gaps are usually too narrow, and its spin splittings have had only one test against measurement (Sakano et al., arXiv:1205.3005)."}, "notes": ["The bands, and so the gap, were made self-consistent with spin–orbit coupling, with no atom moved.", "The remaining notes are on the crystal's structure and ground state.", "The gap in r²SCAN is typically 20 to 30% too narrow, by our tests."], "values": {"r²SCAN_gap_without_the_coupling_eV": 3.36, "r²SCAN_gap_with_the_coupling_eV": 3.36, "valence_top_at": "Γ", "conduction_bottom_at": "Γ", "valence_spin_splitting_meV": 1, "valence_spin_splitting_coefficient_α_eV_Å": "under 0.05", "conduction_spin_splitting_meV": 0, "conduction_spin_splitting_coefficient_α_eV_Å": "under 0.05"}, "structure": {"cell": {"a": 13.064, "b": 5.972, "c": 5.887}, "sites": [["Ba", "4a", 0.1461, 0.2316, 0], ["La", "4a", 0.1442, 0.6944, 0.4846], ["In", "4a", -0.0015, 0.2435, 0.4948], ["O", "4a", 0.0128, 0.4742, 0.7697], ["O", "4a", 0.0305, 0.9531, 0.6971], ["O", "4a", 0.164, 0.3048, 0.4589], ["O", "4a", 0.1759, 0.7519, 0.0818]], "relaxed_in": "r²SCAN", "starting_structure": "a calculated one from the Materials Project"}, "ground_state": {"method": "r²SCAN", "program": "dft", "energy_above_hull_meV_per_atom": 35, "magnetic_order": "none"}, "notes_on_the_results": {"notes": ["Without the coupling, neither edge is a threefold level that lies clear of the other bands, so no split-off energy is given.", "Spins at the valence edge: the band's two branches lie 1.2 meV apart. The edge lies 0.080 Å⁻¹ from Γ, where time reversal makes them meet, and under 1 meV higher than the band there. Near Γ they have no splitting that is linear in k, or one with a coefficient under 0.05 eV Å. The fit gives about 0.015, which is too small to be resolved here.", "Spins at the conduction edge: the band's two branches lie within 1 meV of each other. Near Γ they have no splitting that is linear in k, or one with a coefficient under 0.05 eV Å. The fit gives about 0.009, which is too small to be resolved here.", "The remaining notes are on the crystal's structure and ground state.", "The crystal lies 35 meV per atom above another structure of this formula, one built by analogy with a form of BaNdInO₄, in space group P2_1/c."]}, "run_times": {"this_property": ["r²SCAN+SOC single point with band energies (28 atoms, 24 k-points, with a search for the band edges over many further k-points): 2.2 min on 16 vCPUs (AMD EPYC)."]}}